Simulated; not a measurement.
{"formula": "Cs2Hg2I4Br2·H2O", "space_group": "Pc", "property": "refractive index and optical absorption", "method": {"name": "r²SCAN+rVV10 by independent particles, moved to HSE06's gap, without excitons, local fields, phonons or spin–orbit coupling", "program": "dft", "known_error": "In our tests on 54 crystals with direct gaps over 1.2 eV, it missed the refractive index measured below the gap by 3% on average, while Abbe numbers were about a quarter too high, and absorption near the edge was often only half the measured."}, "notes": ["If p, d or f levels of Hg and I form a band edge, spin–orbit coupling mixes them, which can brighten a weak or forbidden transition, though not one that parity forbids, and can shrink the spread between polarisations.", "The onsets share the error of HSE06's gap. In our tests on 150 semiconductors to which it gave 1 to 4 eV, HSE06 missed the measured gap by 0.3 eV on average, and was up to about 1 eV too narrow in ionic ones.", "The remaining notes are on the crystal's structure and ground state.", "The gap in r²SCAN+rVV10 is typically 20 to 30% too narrow, by our tests.", "With spin–orbit coupling a gap in r²SCAN+rVV10 is usually too narrow, so it needn't be nearer the real one than the gap without."], "caution": "Some of these results are doubtful; see the notes after them.", "values": {"refractive_index_at_long_wavelengths": 2.01, "electronic_permittivity": 4.03, "refractive_index_at_589_nm": 2.11, "refractive_index_at_589_nm_by_polarisation": {"at 33° from c": 1.96, "along b": 2.06, "at 30° from a": 2.3}, "birefringence_at_long_wavelengths": 0.262, "birefringence_at_589_nm": 0.335, "abbe_number": 11, "onset_of_direct_absorption_at_1_per_μm_eV": 2.95, "onset_above_band_gap_eV": 0.11, "onset_of_direct_absorption_at_10_per_μm_eV": 3.49, "direct_absorption_at_589_nm_per_μm": 0, "efficiency_of_an_ideal_solar_cell_0.5_μm_thick_by_direct_absorption_percent": 5.1}, "structure": {"cell": {"a": 7.374, "b": 13.279, "c": 8.786, "beta": 93.02}, "sites": [["Cs", "2a", 0, 0.1797, 0], ["Cs", "2a", 0.4647, 0.3009, 0.6386], ["Hg", "2a", 0.9228, 0.1375, 0.4939], ["Hg", "2a", 0.9187, 0.4383, 0.3486], ["O", "2a", 0.4304, 0.1882, 0.967], ["H", "2a", 0.4585, 0.1171, 0.9646], ["H", "2a", 0.4863, 0.2106, 0.0635], ["I", "2a", 0.2354, 0.0756, 0.3718], ["I", "2a", 0.2337, 0.4048, 0.2243], ["I", "2a", 0.6782, 0.448, 0.9866], ["I", "2a", 0.6975, 0.0338, 0.6775], ["Br", "2a", 0.7034, 0.2517, 0.2947], ["Br", "2a", 0.9871, 0.3159, 0.6544]], "relaxed_in": "r²SCAN+rVV10", "starting_structure": "a measured one from the Crystallography Open Database"}, "ground_state": {"method": "r²SCAN+rVV10", "program": "dft", "energy_above_hull_meV_per_atom": 0, "magnetic_order": "none"}, "notes_on_the_results": {"notes": ["Every transition is moved up by 0.63 eV, which makes the least direct gap 2.85 eV, as in HSE06. That is also its band gap.", "The transition across r²SCAN+rVV10's least direct gap, at Γ, is weak: its Kane energy 2|p|²/m is 0.81 eV, as a mean over polarisations. The first transition at that point whose mean Kane energy is 1 eV or more lies 0.10 eV higher.", "Some polarisation reaches 1 per μm at 2.88 eV, and at 3.14 eV all of them do, a spread of 0.26 eV. The first polarisation lies at 24° from a and the last at 11° from c, 80° apart.", "Up to 10 eV, the mean ε₂, smoothed by 0.1 eV, has peaks of 3.5 at 4.3 eV and 4.8 at 7.6 eV.", "Sunlight (AM1.5G) offers 2.8 mA/cm² above the band gap of 2.85 eV, of which a film 500 nm thick on a mirror, with no reflection at its front, absorbs 2.2. With only the radiative loss of a perfect absorber with that gap, a film's efficiency would be 5.1%.", "Spin–orbit coupling, which is left out, narrows the least direct gap by 0.23 eV, and may move the onsets by as much. The Abbe number would be lower, with the edge so near to blue light.", "The remaining notes are on the crystal's structure and ground state.", "The ground state's band edges weren't searched for again with spin–orbit coupling, so its gap with that may be too wide."]}, "run_times": {"this_property": ["HSE06 single point with band energies (26 atoms, 8 k-points, bands at 5 k-points): 45 s on 32 vCPUs (AMD EPYC).", "r²SCAN+rVV10 single point with independent-particle optics (26 atoms, 24 k-points, 295 bands, k·p interpolation between the k-points): 98 s on 16 vCPUs (AMD EPYC).", "r²SCAN+rVV10 single point with independent-particle optics (26 atoms, 24 k-points, 1 k-point for the optics, 51 empty bands): 50 s on 16 vCPUs (AMD EPYC).", "Together these used 63 vCPU-minutes."]}}